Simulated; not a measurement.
{"formula": "RbMgPuSe3", "space_group": "Cmcm", "property": "refractive index and optical absorption", "method": {"name": "r²SCAN+rVV10 by independent particles, moved to HSE06's gap, without excitons, local fields, phonons or spin–orbit coupling", "program": "dft", "known_error": "We have no test on magnets, and in our tests on 54 other crystals with direct gaps over 1.2 eV, it missed the refractive index measured below the gap by 3% on average."}, "notes": ["Spin–orbit coupling, which is left out, splits a partly filled f shell, and may change the gap and this spectrum markedly.", "The onsets share the error of HSE06's gap. We have no test on such magnets, and in our tests on four magnetic dioxides of actinides HSE06 missed the measured gap by 0.3 eV on average.", "The remaining notes are on the crystal's structure and ground state.", "A partly filled 5f shell has several states in r²SCAN, and a calculation can end in one that is up to 0.1 eV per atom above the lowest, with another gap and another ranking of the magnetic orders.", "r²SCAN puts the filled 5f levels of plutonium too high and the empty ones too low, so the real gap may be much wider than r²SCAN's.", "With spin–orbit coupling a gap in r²SCAN+rVV10 is usually too narrow, so it needn't be nearer the real one than the gap without.", "r²SCAN+rVV10 can choose the wrong magnetic order, or give one to a crystal that really has none."], "caution": "Some of these results are doubtful; see the notes after them.", "values": {"refractive_index_at_long_wavelengths": 2.11, "electronic_permittivity": 4.46, "refractive_index_at_589_nm": 2.19, "refractive_index_at_589_nm_by_polarisation": {"along a": 2.28, "along b": 2.08, "along c": 2.22}, "birefringence_at_long_wavelengths": 0.16, "birefringence_at_589_nm": 0.199, "abbe_number": null, "onset_of_direct_absorption_at_1_per_μm_eV": 2.89, "onset_above_band_gap_eV": 0.16, "onset_of_direct_absorption_at_10_per_μm_eV": 3.99, "direct_absorption_at_589_nm_per_μm": 0, "efficiency_of_an_ideal_solar_cell_0.5_μm_thick_by_direct_absorption_percent": 3.6}, "structure": {"cell": {"a": 4.345, "b": 14.863, "c": 11.292}, "sites": [["Rb", "4c", 0, 0.2567, 0.25], ["Mg", "4c", 0, 0.5357, 0.25], ["Pu", "4a", 0, 0, 0], ["Se", "4c", 0, 0.9387, 0.25], ["Se", "8f", 0, 0.3751, 0.5594]], "relaxed_in": "r²SCAN+rVV10", "starting_structure": "a calculated one from the Alexandria database"}, "ground_state": {"method": "r²SCAN+rVV10", "program": "dft", "energy_above_hull_meV_per_atom": 36, "magnetic_order": "antiferromagnetic"}, "notes_on_the_results": {"notes": ["Every transition is moved up by 1.73 eV, which makes the least direct gap 2.74 eV, as in HSE06. That is also its band gap, to within 0.02 eV.", "The transition across r²SCAN+rVV10's least direct gap is forbidden or nearly so: its Kane energy 2|p|²/m is under 0.01 eV. The first transition at that point whose mean Kane energy is 1 eV or more lies 1.62 eV higher.", "Some polarisation reaches 1 per μm at 2.75 eV, but from 3.02 to 3.33 eV none does, and only at 4.07 eV do they all. By axis, it is first reached at 2.89 eV along a, 2.91 eV along b and 2.75 eV along c. In between, the strongest absorption falls back to 0.11 per μm, at 3.81 eV.", "Up to 10 eV, the mean ε₂, smoothed by 0.1 eV, has peaks of 0.38 at 3.5 eV, 3.2 at 4.9 eV and 7.4 at 8.5 eV.", "The mean index rises by 0.0704 from 656 to 486 nm, for an Abbe number of 17.0, which doesn't count, since the crystal absorbs at or near those wavelengths.", "Sunlight (AM1.5G) offers 3.7 mA/cm² above the band gap of 2.73 eV, of which a film 500 nm thick on a mirror, with no reflection at its front, absorbs 1.6. With only the radiative loss of a perfect absorber with that gap, a film's efficiency would be 3.6%. That is as uncertain as the absorption near the edge.", "The shift exceeds the gap that it corrects, so the strength of the absorption near the edge is uncertain. Where that absorption is strong, the index is uncertain too, even at long wavelengths. In a magnet one shift for all transitions is crude, and those within an ion's own shell, which colour many such crystals, are missing. With Pu, spin–orbit coupling could lower the edge by anything from almost nothing to about 1.2 eV, and no value from this spectrum is corrected for that. If p, d or f levels of Pu form a band edge, spin–orbit coupling mixes them, which can brighten a weak or forbidden transition, though not one that parity forbids, and can shrink the spread between polarisations. r²SCAN+rVV10 misplaces the f levels of Pu, so the transitions from or to them are unreliable.", "A weaker band lies below the main absorption, and the onset at 1 per μm may be either's.", "The remaining notes are on the crystal's structure and ground state.", "The ground state's moments on plutonium are the spins alone, without the orbital moments that spin–orbit coupling brings. The real moments on plutonium, and their order, may be quite different, or they may vanish.", "The ground state's band edges weren't searched for again with spin–orbit coupling, so its gap with that may be too wide."]}, "run_times": {"this_property": ["HSE06 single point with band energies, 2 runs (24 atoms, 12 k-points, bands at 4 k-points, spin-polarised): 18 to 61 min each on 32 vCPUs (Intel Xeon).", "PBEsol+U single point, 2 runs (24 atoms, 6 k-points, spin-polarised): 89 s to 2.8 min each on 4 vCPUs (Intel Xeon).", "PBEsol+U search for the lowest filling of the orbitals (24 atoms, 6 k-points, spin-polarised, light settings): 7.0 min on 4 vCPUs (Intel Xeon).", "r²SCAN+rVV10 single point with independent-particle optics, 2 runs (24 atoms, 96 k-points, spin-polarised): 11 min (1 k-point for the optics, 86 empty bands) and 2.8 h (175 empty bands, k·p interpolation between the k-points) on 16 vCPUs (Intel Xeon).", "Together these used 92 vCPU-hours."]}}